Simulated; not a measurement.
{"formula": "Li4Tb3ErS8", "space_group": "R-3m", "property": "relaxed structure and formation energy", "method": {"name": "r²SCAN", "program": "our DFT code", "known_error": "On compounds of trivalent lanthanides with 4f in the core in our tests, it missed measured volumes by 1.5% and five formation enthalpies by 0.1 eV per atom on average. Its competing phases and elements may have used any of our builds. Put on one zero, their energies agreed within 0.13 meV per atom in nine of ten, but about one magnetic run in fifty ended in another state."}, "notes": ["A learned potential took the relaxation's first steps, and DFT finished it. No distortion of lower symmetry was looked for, except any that an order of spins or orbitals brings, so the crystal may be unstable against one.", "The hull is built from a list of measured and predicted phases of these elements, in the same method. Most of those were relaxed by a learned potential and then loosely by DFT, which in a few left the potential's cell as it was.", "A label such as Li1 counts that element's sites, in the structure's order.", "The formation energy is relative to bcc Li, hcp Tb (taken without spin, though weak 5d moments would lower that metal by about 20 meV per atom in r²SCAN with 4f frozen), hcp Er (taken without spin, though weak 5d moments would lower that metal by about 20 meV per atom in r²SCAN with 4f frozen) and orthorhombic S₈.", "Our list of phases has no other structure of this formula, so none was compared.", "Tb and Er are calculated as trivalent, with their 4f electrons held in the core, so those moments and levels are left out. Their PAW files are pslibrary's, regenerated with an added f projector that was set by agreement with VASP.", "Holding 4f in the core leaves false steps in formation energy from one lanthanide to the next. The energy above the hull mostly cancels these steps. A frozen 4f shell overstates the lanthanides' contraction. In our r²SCAN tests against measured cells, insulators' volumes were typically 2% too large with Pr or Nd and 1 to 2% too small with Dy to Tm, against 0.5% too large with Y, La or Lu.", "The gap in r²SCAN is usually too narrow, but the 4f levels that are left out, above all Pr's and Tb's, can really lie inside a wide gap, and make the real one narrower still."], "caution": "Some of these results are doubtful; see the notes after them.", "structure": {"cell": {"a": 7.819, "c": 18.518}, "sites": [["Li", "3a", 0, 0, 0], ["Li", "9e", 0.5, 0, 0], ["Tb", "9d", 0.5, 0, 0.5], ["Er", "3b", 0, 0, 0.5], ["S", "6c", 0, 0, 0.2503], ["S", "18h", 0.165, 0.835, 0.5831]], "relaxed_in": "r²SCAN", "before_relaxation": {"source": "a calculated one from the Alexandria database", "space_group": "R-3m", "cell": {"a": 7.839, "c": 18.537}, "sites": [["Li", "3a", 0, 0, 0], ["Li", "9e", 0.5, 0, 0], ["Tb", "9d", 0.5, 0, 0.5], ["Er", "3b", 0, 0, 0.5], ["S", "6c", 0, 0, 0.2505], ["S", "18h", 0.1652, 0.8348, 0.5834]]}}, "values": {"formation_energy_eV_per_atom": -2.122, "energy_above_hull_meV_per_atom": 1, "band_gap_eV": 2.3, "density_g_per_cm3": 4.72, "volume_Å3_per_atom": 20.43, "magnetic_order_without_4f_moments": "none", "dimensions_of_bonding": 3, "is_polar": false, "nearest_neighbours_Å": {"Er–S": 2.71, "Li–S": 2.73, "Tb–S": 2.74}, "neighbours": {"Li1": "6 S at 2.75 Å [LiS₆ octahedron]", "Li2": "6 S at 2.73 Å [LiS₆ octahedron]", "Tb": "6 S at 2.74 Å [TbS₆ octahedron]", "Er": "6 S at 2.71 Å [ErS₆ octahedron]", "S1": "3 Li at 2.73 Å and 3 Tb at 2.74 Å", "S2": "1 Er at 2.71 Å, 3 Li (2 at 2.73 and 1 at 2.75 Å) and 2 Tb at 2.74 Å"}, "shortest_distances_of_other_pairs_Å": {"Li–Tb": 3.82, "Li–Er": 3.82, "Li–Li": 3.91, "Tb–Tb": 3.91, "Tb–Er": 3.91}, "lowest_mixture_of_other_formulas": [{"formula": "LiTbS2", "space_group": "R-3m", "share_of_atoms": 0.75, "formation_energy_eV_per_atom": -2.118, "structure_is_from": "the Materials Project"}, {"formula": "LiErS2", "space_group": "R-3m", "share_of_atoms": 0.25, "formation_energy_eV_per_atom": -2.135, "structure_is_from": "the Materials Project"}], "energy_above_that_mixture_meV_per_atom": 1}, "notes_on_the_results": {"notes": ["Through its 6 S, Li1 shares edges with 6 Li and 6 Tb, and corners with 6 Er. Through its 6 S, Li2 shares edges with 6 Li, 4 Tb and 2 Er, and corners with 6 Tb. Through its 6 S, Tb shares edges with 6 Li, 4 Tb and 2 Er, and corners with 6 Li. Through its 6 S, Er shares edges with 6 Li and 6 Tb, and corners with 6 Li.", "No moments survive from a start with parallel spins.", "Whether the band gap is direct is left open, since the calculated cell is nearly 4 copies of a smaller one, whose bands it folds together."]}, "run_times": {"relaxation_and_ground_state": ["The learned potential PET-OMat, first guess at the structure, which DFT may not use (16 atoms): 9 s on 4 vCPUs (AMD EPYC).", "Our DFT code, r²SCAN single point, 2 runs (16 atoms): 19 s (5×5×5 k-mesh) and 24 s (3×3×3 k-mesh, spin-polarised) on 4 vCPUs (Intel Xeon).", "Our DFT code, r²SCAN relaxation (16 atoms, 3×3×3 k-mesh, 6 steps): 19 s on 4 vCPUs (Intel Xeon).", "Our DFT code, r²SCAN single point with band energies, 4 runs (16 atoms, 3×3×3 k-mesh): from 10 s (bands at 15 k-points) to 30 s (bands at 39 k-points) on 4 vCPUs (Intel Xeon), summing to 70 s.", "Together these used 9.4 vCPU-minutes."]}}